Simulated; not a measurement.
{"formula": "Mn5OF11", "space_group": "P1", "property": "relaxed structure and formation energy", "method": {"name": "r²SCAN+U (U = 1.7 eV on Mn)", "program": "dft", "known_error": "On oxides and halides with a U in our tests, it missed measured formation enthalpies by 0.03 eV per atom and volumes by 1% on average. Its competing phases and elements may have used any of our builds. Put on one zero, their energies agreed within 0.13 meV per atom in nine of ten, but about one magnetic run in fifty ended in another state."}, "notes": ["A learned potential took the relaxation's first steps, and DFT finished it. No distortion of lower symmetry was looked for, except any that an order of spins or orbitals brings, so the crystal may be unstable against one.", "The hull is built from a list of measured and predicted phases of these elements, in the same method. Most of those were relaxed by a learned potential and then loosely by DFT, which in a few left the potential's cell as it was.", "The energies of the metals with a U, and of O₂, F₂ and Cl₂, each have a shift that is fitted to measured formation enthalpies.", "In our tests on fluorides of Cr and Co, the method favoured the metal's higher valence by about 0.2 eV per metal atom, which bears on the energy above the hull.", "A label such as Mn1 counts that element's sites, in the structure's order.", "The formation energy is relative to Mn's fitted energy, O₂'s fitted energy and F₂'s fitted energy.", "In our tests on five chlorides and bromides, the gap in r²SCAN with a U was up to 1.5 eV too narrow. We have tested no fluoride, whose gap may be several eV too narrow.", "r²SCAN+U can choose the wrong magnetic order, or give one to a crystal that really has none."], "caution": "Some of these results are doubtful; see the notes after them.", "values": {"formation_energy_eV_per_atom": -2.711, "energy_above_hull_meV_per_atom": 63, "band_gap_eV": 0.47, "gap_is_direct": false, "least_direct_gap_eV": 0.63, "density_g_per_cm3": 3.65, "volume_Å3_per_atom": 13.39, "magnetic_order": "ferromagnetic", "kind_of_order_is_decided_in_this_method": false, "net_moment_μB_per_formula_unit": 22.0, "dimensions_of_bonding": 3, "is_polar": true, "nearest_neighbours_Å": {"Mn–O": 1.84, "Mn–F": 1.86}, "neighbours": {"Mn1": "1 O at 1.84 Å and 5 F at 1.90 to 2.27 Å [MnOF₅ octahedron, uneven bonds, angles 76 to 105°]", "Mn2": "6 F at 1.97 to 2.30 Å [MnF₆ octahedron, uneven bonds, angles 73 to 101°]", "Mn3": "5 F at 1.87 to 2.31 Å and 1 O at 1.89 Å [MnF₅O octahedron, uneven bonds, angles 75 to 99°]", "Mn4": "5 F at 2.01 to 2.38 Å and 1 O at 2.06 Å [MnF₅O octahedron, uneven bonds, angles 74 to 103°]", "Mn5": "6 F (5 at 1.86 to 2.00 and 1 at 2.32 Å) [MnF₆ octahedron, uneven bonds, angles 84 to 97°]", "O": "3 Mn (1 at 1.84, 1 at 1.89 and 1 at 2.06 Å)", "F1, F2 and F6": "3 Mn (1 at 1.90 to 1.92 and 2 at 2.17 to 2.38 Å)", "F3 and F10": "3 Mn at 1.93 to 2.30 Å", "F4, F5, F7, F8, F9 and F11": "2 Mn at 1.86 to 2.06 Å (137 to 156° apart)"}, "shortest_distances_of_other_pairs_Å": {"Mn–Mn": 2.75}, "lowest_mixture_of_other_formulas": [{"formula": "Mn2F5", "space_group": "P-1", "share_of_atoms": 0.824, "formation_energy_eV_per_atom": -2.855, "structure_is_from": "our own calculations"}, {"formula": "MnF2", "space_group": "P4_2/mnm", "share_of_atoms": 0.088, "formation_energy_eV_per_atom": -2.953, "structure_is_from": "the Materials Project"}, {"formula": "MnO2", "space_group": "P4_2/mnm", "share_of_atoms": 0.088, "formation_energy_eV_per_atom": -1.836, "structure_is_from": "the Materials Project"}], "energy_above_that_mixture_meV_per_atom": 63}, "structure": {"cell": {"a": 5.164, "b": 5.654, "c": 9.127, "alpha": 73.03, "beta": 89.53, "gamma": 64.33}, "sites": [["Mn", "1a", 0, 0, 0], ["Mn", "1a", -0.0021, 0.9557, 0.3659], ["Mn", "1a", 0.2903, 0.4325, 0.0861], ["Mn", "1a", 0.5174, 0.9143, 0.8202], ["Mn", "1a", 0.7289, 0.4563, 0.5807], ["O", "1a", 0.3752, 0.7366, 0.0128], ["F", "1a", -0.0192, 0.7602, 0.1903], ["F", "1a", 0.0573, 0.1987, 0.8057], ["F", "1a", 0.1046, 0.1922, 0.1423], ["F", "1a", 0.4184, 0.7095, 0.3999], ["F", "1a", 0.5067, 0.662, 0.7049], ["F", "1a", 0.5837, 0.1876, 0.9572], ["F", "1a", 0.5857, 0.1923, 0.6507], ["F", "1a", 0.5841, 0.2267, 0.2551], ["F", "1a", 0.9129, 0.684, 0.5366], ["F", "1a", 0.9516, 0.6728, 0.9218], ["F", "1a", 0.9838, 0.2261, 0.479]], "relaxed_in": "r²SCAN+U (U = 1.7 eV on Mn)", "before_relaxation": {"source": "a calculated one from the Materials Project", "space_group": "P1", "cell": {"a": 5.263, "b": 5.71, "c": 9.235, "alpha": 73.24, "beta": 88.63, "gamma": 63.96}, "sites": [["Mn", "1a", 0, 0, 0], ["Mn", "1a", 0.0108, 0.9489, 0.3658], ["Mn", "1a", 0.3098, 0.4155, 0.1101], ["Mn", "1a", 0.5166, 0.9218, 0.8294], ["Mn", "1a", 0.7415, 0.4523, 0.5858], ["O", "1a", 0.3837, 0.7517, 0.0115], ["F", "1a", 0.0081, 0.7407, 0.2046], ["F", "1a", 0.0697, 0.2013, 0.8002], ["F", "1a", 0.0824, 0.1907, 0.1478], ["F", "1a", 0.4134, 0.7157, 0.4107], ["F", "1a", 0.5203, 0.6707, 0.7129], ["F", "1a", 0.5875, 0.1913, 0.9719], ["F", "1a", 0.5955, 0.1818, 0.6635], ["F", "1a", 0.6091, 0.1879, 0.2901], ["F", "1a", 0.9334, 0.6796, 0.5334], ["F", "1a", 0.9347, 0.7083, 0.924], ["F", "1a", 0.9938, 0.2137, 0.477]]}}, "notes_on_the_results": {"notes": ["Through its 0 to 1 O and 5 to 6 F, each Mn shares a face with 0 to 1 Mn, edges with 0 to 3 Mn, and corners with 3 to 8 Mn (Mn–F/O–Mn 126 to 159°).", "Learned potentials relaxed some other structures of this formula and put them higher, and DFT didn't calculate them, so one may still be lower.", "The magnetic order is undecided, since the lowest states are too close to rank with confidence.", "Occupations of the d shells' natural orbitals, out of 1 for each spin, with U = 1.7 eV on Mn: Mn1, majority 1.00 × 2, 0.99, 0.98, 0.47 and minority 0.22, 0.11, 0.08, 0.07, 0.05; Mn2, majority 1.00 × 3, 0.97, 0.92 and minority 0.08, 0.06, 0.03 × 2, 0.02; Mn3, majority 1.00, 0.99 × 2, 0.98, 0.55 and minority 0.18, 0.09, 0.08, 0.05, 0.04; Mn4, majority 1.00 × 2, 0.99, 0.98, 0.92 and minority 0.09, 0.06, 0.03 × 2, 0.02. Other sites are left out.", "The electrons with a U may settle in several states, and this is the lowest that a search found in this cell.", "The band gap is indirect, from the zone-boundary point k = (0, 0, 0.5) to the zone-boundary point k = (0.5, 0.5, 0.5). Both edges of the gap belong to the majority spin. The least direct gap within one spin lies at a point near k = (0.38, 0.32, 0.54). Here k is in the reciprocal axes of the conventional cell."]}, "run_times": {"relaxation_and_ground_state": ["The learned potential PET-OMat, first guess at the structure, which DFT may not use (17 atoms): 9 s on 4 vCPUs (Intel Xeon).", "r²SCAN+U single point, 56 runs (spin-polarised): from 15 s (17 atoms, 48 k-points) to 91 s (68 atoms, 36 k-points, light settings) on 16 vCPUs, summing to 30 min.", "r²SCAN+U single point, 2 runs (17 atoms, 24 k-points, spin-polarised, light settings): 25 s each on 4 vCPUs (AMD EPYC).", "r²SCAN+U search for the lowest filling of the orbitals, 2 runs (17 atoms, 12 k-points, spin-polarised, light settings): 27 to 46 s each on 4 vCPUs (AMD EPYC).", "r²SCAN+U relaxation, 6 runs (17 atoms, spin-polarised): from 66 s (90 k-points, 8 steps) to 3.6 min (168 k-points, 17 steps) on 16 vCPUs (AMD EPYC), summing to 9.4 min.", "r²SCAN+U single point with band energies, 3 runs (17 atoms, 168 k-points, spin-polarised): from 36 s (bands at 15 k-points) to 97 s (bands at 305 k-points) on 16 vCPUs (AMD EPYC), summing to 3.0 min.", "Together these used 11 vCPU-hours."]}}